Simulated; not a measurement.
{"formula": "La3Ta2N6", "space_group": "I4/mmm", "property": "core-level shift in X-ray photoemission", "of": {"line": "Ta 4f", "reference": "tantalum, in space group 229"}, "method": {"name": "r²SCAN without spin–orbit coupling, with a core electron lifted to the Fermi level on one atom in a supercell of 88 atoms, and the valence electrons relaxed (ΔSCF). Our own script subtracts the reference crystal's result", "program": "VASP 6.6.1", "known_error": "In our tests on 43 lines of metals it missed the measured shifts by 0.3 eV on average, and Pd's and Pt's in intermetallics were about 0.6 too high."}, "notes": ["A positive shift is a higher binding energy than the reference's. The initial-state part is from the level's depth in the ground state, and the screening part is positive where the hole is screened less well than in the reference. Satellites, vibrations and surfaces are left out.", "The level's depth is from the crystal's own cell, and the screening part from two runs of the supercell with the same settings, with the hole and without. There the hole's atom is a species of its own, and the others may have softer PAW files.", "The reference was calculated at its measured structure."], "values": {"binding_energy_from_the_fermi_level_eV": 23.86, "binding_energy_shift_eV": 2.26, "initial_state_part_eV": 1.72, "screening_part_eV": 0.54, "counted_from": "the Fermi level", "reference_counted_from": "the Fermi level"}, "structure": {"cell": {"a": 4.07, "c": 20.177}, "sites": [["La", "2a", 0, 0, 0], ["La", "4e", 0, 0, 0.1805], ["Ta", "4e", 0, 0, 0.3988], ["N", "4e", 0, 0, 0.3024], ["N", "8g", 0, 0.5, 0.0861]], "relaxed_in": "r²SCAN", "starting_structure": "a measured one from the Crystallography Open Database"}, "ground_state": {"method": "r²SCAN", "program": "our DFT code", "energy_above_hull_meV_per_atom": 0, "magnetic_order": "none"}, "run_times": {"this_property": ["VASP, r²SCAN ground state with its core levels, 2 runs: 19 s (1 atom, 23×23×23 k-mesh) and 2.8 min (11 atoms, 576 k-points) on 16 vCPUs (AMD EPYC).", "VASP, r²SCAN ΔSCF core-level binding energy from a ground state and a core-hole run, 2 runs: 5.0 min (27 atoms, 4×4×4 k-mesh) and 33 min (88 atoms, 25 k-points) on 16 vCPUs.", "Together these used 11 vCPU-hours.", "Its runs, timed or not, include those on its reference."]}}